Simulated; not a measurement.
{"material": "La(111) on ScN(001) (rock salt structure)", "family": "metal films on covalent crystals", "design": {"metal": "La(111)", "substrate": "ScN(001)"}, "interface": "La(111) on ScN(001) (rock salt structure)", "metal_structure": "fcc", "model": "A clean film on a clean face, at 0 K. It is strained to a common cell with at least six of its atoms to a layer, and never to a smaller one or a multiple of that, even where the two lattices match, so it usually meets the face at many different sites. The work of adhesion is the work to part them, or twice the metal's surface energy if that is less. The contact angle follows from it by the Young–Dupré equation.", "method": "r²SCAN+rVV10 with PAW at 450 eV, in the DFT code. The learned potential PET-MAD searched for the face's reconstruction and the film's placing, and DFT relaxed the lowest that it found, with the ceramic's lower half held and the film's outer layers rigid. There is no dipole correction. Each material's crystal and surface energy, and an insulator's band edges, were calculated once beforehand, and aren't among this design's timed runs.", "check_against_measurements": {"summary": "This method failed its check. The work of adhesion was compared with published wetting, mostly read at second hand. Nearly all is of liquid drops, whose works were divided by 0.78, the median ratio of the liquids' measured tensions to the calculated surface energies. On 27 pairs, changes were 0.65 J/m² off, where 0.45 was allowed and predicting none gives 0.61, and the values were 0.7 J/m² too high on average, perhaps because the measured faces were oxidised. Changes of metal on one crystal were 0.44 off, against 0.70, and changes of crystal 0.92, against 0.36. The angle was not scored, and the height and the barrier are unchecked. Only six of the listed crystals were compared, and no film of Sb, Bi or a compound.", "properties": {}}, "warnings": ["A barrier below about 1 eV may be no barrier at all, since r²SCAN's Fermi level stops near its own conduction edge, which lies up to 0.8 eV below HSE06's."], "caution": "Some of these results are doubtful; see the notes after them.", "work_of_adhesion_J_per_m2": 1.51, "work_to_part_J_per_m2": 1.51, "work_to_part_before_sides_relax_J_per_m2": 1.91, "work_to_part_by_PET_MAD_J_per_m2": 1.39, "given_back_as_sides_relax_J_per_m2": {"film": 0.22, "ceramic": 0.19}, "contact_angle_degrees": 40, "metal_surface_energy_J_per_m2": 0.85, "ceramic_surface_energy_mean_of_both_faces_J_per_m2": 1.58, "first_layer_above_highest_ceramic_atom_angstrom": 2.59, "first_layer_to_nearest_ceramic_atom": {"La–Sc": {"least_angstrom": 3.23, "mean_angstrom": 3.36, "film_atoms": 7, "film_atoms_near_the_least": 7, "near_means_within_angstrom": 0.35}, "La–N": {"least_angstrom": 2.53, "mean_angstrom": 2.66, "film_atoms": 7, "film_atoms_near_the_least": 7, "near_means_within_angstrom": 0.35}}, "in_the_top_angstrom_of_a_cell_of_the_bare_face": "1 N and 1 Sc", "area_angstrom2": 80.6, "film_principal_strains": [-0.009, -0.0191], "angle_as_laid_between_film_shortest_in_plane_bond_and_face_shortest_repeat_degrees": 0.0, "k_mesh": [4, 2, 1], "electron_barrier_with_HSE06_edges_eV": -0.45, "ceramic_HSE06_gap_on_its_mesh_eV": 0.91, "barrier_range_over_the_middle_atoms_eV": 0.42, "barrier_definition": "The bulk's HSE06 conduction edge, lined up on the electrostatic potential at the slab's middle atoms, less the slab's r²SCAN+rVV10 Fermi level. The range is the span of those atoms' line-ups. That span is between single sites of a thin, relaxed slab, and isn't the mean's error. In 173 test designs the innermost atoms alone moved the mean by at most about 0.25 eV.", "bulk_HSE06_and_r2SCAN_edges_seconds_on_16_CPUs": 4, "crystals": ["ScN is indexed in Fm-3m, with a = 4.489 Å, as DFT relaxed it. It started from the Crystallography Open Database's entry 1539297, which PET-MAD relaxed first."], "structure_relaxed_by_PET_MAD": {"cell_angstrom": [[-6.349, 0.0, 0.0], [-3.174, -12.697, 0.0], [0.0, 0.0, 29.44]], "elements": ["Sc", "Sc", "Sc", "Sc", "Sc", "Sc", "Sc", "Sc", "N", "N", "N", "N", "N", "N", "N", "N", "Sc", "Sc", "Sc", "Sc", "Sc", "Sc", "Sc", "Sc", "N", "N", "N", "N", "N", "N", "N", "N", "Sc", "Sc", "Sc", "Sc", "Sc", "Sc", "Sc", "Sc", "N", "N", "N", "N", "N", "N", "N", "N", "Sc", "Sc", "Sc", "Sc", "Sc", "Sc", "Sc", "Sc", "N", "N", "N", "N", "N", "N", "N", "N", "La", "La", "La", "La", "La", "La", "La", "La", "La", "La", "La", "La", "La", "La", "La", "La", "La", "La", "La", "La", "La", "La", "La", "La", "La", "La", "La", "La"], "positions_angstrom": [[-4.761, -7.936, 5.506], [-4.761, -4.762, 5.506], [-4.761, -1.587, 5.506], [-7.936, -7.936, 5.506], [-1.587, -4.762, 5.506], [-1.587, -1.587, 5.506], [-4.761, -11.11, 5.506], [-7.936, -11.11, 5.506], [-6.349, -9.523, 5.5], [-6.349, -6.348, 5.5], [-6.349, -3.174, 5.5], [-3.174, -9.523, 5.5], [-3.174, -6.348, 5.5], [-3.174, -3.174, 5.5], [-6.349, -12.697, 5.5], [-3.174, -12.697, 5.5], [-6.349, -9.523, 7.69], [-6.349, -6.349, 7.69], [-6.349, -3.174, 7.69], [-3.174, -9.523, 7.69], [-3.174, -6.349, 7.69], [-3.174, -3.174, 7.69], [-3.174, 0.0, 7.69], [0.0, 0.0, 7.69], [-4.762, -7.936, 7.69], [-4.762, -4.762, 7.69], [-4.762, -1.587, 7.69], [-7.936, -7.936, 7.69], [-1.587, -4.762, 7.69], [-1.587, -1.587, 7.69], [-4.762, -11.11, 7.69], [-7.936, -11.11, 7.69], [-4.76, -7.938, 9.937], [-4.759, -4.77, 9.918], [-4.758, -1.587, 9.894], [-7.935, -7.932, 9.936], [-1.586, -4.766, 9.918], [-1.585, -1.586, 9.903], [-4.761, -11.104, 9.918], [-7.934, -11.101, 9.918], [-6.347, -9.521, 9.969], [-6.35, -6.348, 9.97], [-6.344, -3.174, 9.94], [-3.175, -9.521, 9.97], [-3.172, -6.348, 9.969], [-3.176, -3.174, 9.94], [-3.176, 0.002, 9.941], [0.005, 0.002, 9.94], [-6.356, -9.536, 12.132], [-6.346, -6.332, 12.131], [-6.339, -3.164, 12.069], [-3.172, -9.538, 12.13], [-3.181, -6.333, 12.132], [-3.18, -3.164, 12.072], [-3.18, -0.009, 12.072], [-6.34, -0.008, 12.07], [-4.756, -7.96, 12.241], [-4.757, -4.768, 12.199], [-4.754, -1.587, 12.202], [-7.931, -7.91, 12.241], [-1.583, -4.722, 12.233], [-1.579, -1.586, 12.168], [-4.758, -11.149, 12.236], [-7.931, -11.102, 12.2], [-7.98, -7.506, 14.89], [-11.161, -4.89, 14.876], [-7.974, -3.867, 14.845], [-7.988, -10.993, 14.876], [-11.159, -8.383, 14.888], [-14.332, -14.29, 14.778], [-11.15, -12.026, 14.849], [-9.136, -6.808, 17.69], [-5.994, -5.406, 17.685], [-9.21, -3.225, 17.818], [-9.174, -10.501, 17.687], [-12.294, -9.097, 17.685], [-9.167, -14.301, 17.615], [-12.376, -12.668, 17.82], [-11.371, -7.05, 20.92], [-8.197, -5.236, 20.92], [-5.022, -3.422, 20.92], [-11.371, -10.678, 20.92], [-8.197, -8.864, 20.92], [-11.371, -14.305, 20.92], [-8.197, -12.492, 20.92], [-7.138, -7.05, 23.94], [-10.313, -5.236, 23.94], [-7.138, -3.422, 23.94], [-7.138, -10.678, 23.94], [-10.313, -8.864, 23.94], [-13.487, -14.305, 23.94], [-10.313, -12.492, 23.94]]}, "structure_relaxed_by_DFT": {"cell_angstrom": [[-6.349, 0.0, 0.0], [-3.174, -12.697, 0.0], [0.0, 0.0, 29.44]], "elements": ["Sc", "Sc", "Sc", "Sc", "Sc", "Sc", "Sc", "Sc", "N", "N", "N", "N", "N", "N", "N", "N", "Sc", "Sc", "Sc", "Sc", "Sc", "Sc", "Sc", "Sc", "N", "N", "N", "N", "N", "N", "N", "N", "Sc", "Sc", "Sc", "Sc", "Sc", "Sc", "Sc", "Sc", "N", "N", "N", "N", "N", "N", "N", "N", "Sc", "Sc", "Sc", "Sc", "Sc", "Sc", "Sc", "Sc", "N", "N", "N", "N", "N", "N", "N", "N", "La", "La", "La", "La", "La", "La", "La", "La", "La", "La", "La", "La", "La", "La", "La", "La", "La", "La", "La", "La", "La", "La", "La", "La", "La", "La", "La", "La"], "positions_angstrom": [[-4.761, -7.936, 5.506], [-4.761, -4.762, 5.506], [-4.761, -1.587, 5.506], [-7.936, -7.936, 5.506], [-1.587, -4.762, 5.506], [-1.587, -1.587, 5.506], [-4.761, -11.11, 5.506], [-7.936, -11.11, 5.506], [-6.349, -9.523, 5.5], [-6.349, -6.348, 5.5], [-6.349, -3.174, 5.5], [-3.174, -9.523, 5.5], [-3.174, -6.348, 5.5], [-3.174, -3.174, 5.5], [-6.349, -12.697, 5.5], [-3.174, -12.697, 5.5], [-6.349, -9.523, 7.69], [-6.349, -6.349, 7.69], [-6.349, -3.174, 7.69], [-3.174, -9.523, 7.69], [-3.174, -6.349, 7.69], [-3.174, -3.174, 7.69], [-3.174, 0.0, 7.69], [0.0, 0.0, 7.69], [-4.762, -7.936, 7.69], [-4.762, -4.762, 7.69], [-4.762, -1.587, 7.69], [-7.936, -7.936, 7.69], [-1.587, -4.762, 7.69], [-1.587, -1.587, 7.69], [-4.762, -11.11, 7.69], [-7.936, -11.11, 7.69], [-4.759, -7.938, 9.931], [-4.759, -4.768, 9.918], [-4.758, -1.587, 9.897], [-7.933, -7.932, 9.931], [-1.584, -4.765, 9.916], [-1.584, -1.587, 9.903], [-4.759, -11.106, 9.914], [-7.933, -11.104, 9.917], [-6.344, -9.524, 9.967], [-6.347, -6.348, 9.967], [-6.343, -3.173, 9.949], [-3.173, -9.523, 9.966], [-3.17, -6.348, 9.966], [-3.174, -3.174, 9.946], [-3.174, 0.0, 9.945], [0.005, -0.001, 9.947], [-6.352, -9.533, 12.122], [-6.345, -6.336, 12.123], [-6.34, -3.164, 12.079], [-3.17, -9.535, 12.119], [-3.176, -6.339, 12.12], [-3.173, -3.166, 12.076], [-3.172, -0.006, 12.075], [-6.343, -0.009, 12.078], [-4.754, -7.966, 12.25], [-4.756, -4.775, 12.221], [-4.752, -1.586, 12.231], [-7.928, -7.907, 12.25], [-1.578, -4.723, 12.249], [-1.581, -1.587, 12.212], [-4.753, -11.149, 12.25], [-7.932, -11.097, 12.218], [-7.988, -7.436, 14.864], [-11.104, -4.944, 14.854], [-7.958, -3.78, 14.832], [-7.964, -10.952, 14.842], [-11.136, -8.438, 14.859], [-14.24, -14.262, 14.764], [-11.146, -12.121, 14.845], [-9.225, -6.923, 17.964], [-6.141, -5.363, 17.966], [-9.243, -3.36, 17.988], [-9.265, -10.595, 17.936], [-12.418, -9.005, 17.951], [-9.276, -14.329, 17.872], [-12.409, -12.534, 18.079], [-11.513, -7.046, 20.964], [-8.339, -5.232, 20.964], [-5.164, -3.418, 20.964], [-11.513, -10.674, 20.964], [-8.339, -8.86, 20.964], [-11.513, -14.302, 20.964], [-8.339, -12.488, 20.964], [-7.281, -7.046, 23.983], [-10.455, -5.232, 23.983], [-7.281, -3.418, 23.983], [-7.281, -10.674, 23.983], [-10.455, -8.86, 23.983], [-13.629, -14.302, 23.983], [-10.455, -12.488, 23.983]]}, "notes_on_the_results": {"known_limit": "The size of a negative barrier is unsure. Such a value says only that this method finds no barrier, with r²SCAN+rVV10's Fermi level above even HSE06's bulk conduction edge. Electrons can then enter the ceramic and bend its bands over 1 to 3 nm, so the value depends on the depth at which it's read, which here is the middle of a thin slab. On TiO₂ and titanates, and less so on NaTaO₃ and WO₃, a negative value may come more from the line-up than from bending, as it depends on which atoms place the edge. Which atoms place the edge correctly wasn't established.", "warnings": ["With so narrow a gap in HSE06, the slab probably has next to none in r²SCAN, so the barrier means little."]}, "run_times": ["search of a film's placings with PET-MAD (92 atoms): 48 s on 16 vCPUs (Intel Xeon).", "r²SCAN+rVV10 relaxation of a slab, 5 runs (28 to 92 atoms): 58 to 727 s each on 16 vCPUs (Intel Xeon).", "r²SCAN+rVV10 levels of a slab (92 atoms): 177 s on 16 vCPUs (Intel Xeon)."]}